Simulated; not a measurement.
{"formula": "CoRh9Ir2", "space_group": "P4/mmm", "property": "electric field gradients and quadrupole couplings", "method": {"name": "r²SCAN", "program": "dft", "known_error": "In our tests on 74 crystals, none a known magnet or with a U, 83 quadrupole couplings lay typically 10% from the measured ones, but small ones can be far off, and in four salts with nearly degenerate d orbitals Fe's Mössbauer splittings were mostly 1.6 to 3 times too large."}, "notes": ["Spin–orbit coupling is left out, which can move the gradients at and beside Ir. In our tests it moved some heavy elements' by next to nothing, and Bi's in Bi₂Se₃ by over half.", "The gradients are those of the magnetic state, whose order, uneven filling of the orbitals or slight distortion can give a site a gradient or an asymmetry that the structure's symmetry forbids.", "The remaining notes are on the crystal's structure and ground state.", "r²SCAN puts the magnetic metals Cr, Fe and Co too low in energy beside many of their compounds, so one that has been made can seem unstable, most of all where that element is among its competing phases.", "r²SCAN can give a metal moments that are too large, or that the real one lacks, and can choose the wrong order."], "caution": "Some of these results are doubtful; see the notes after them.", "structure": {"cell": {"a": 3.801, "c": 11.325}, "sites": [["Co", "1a", 0, 0, 0], ["Rh", "1c", 0.5, 0.5, 0], ["Rh", "2e", 0, 0.5, 0.5], ["Rh", "2h", 0.5, 0.5, 0.3337], ["Rh", "4i", 0, 0.5, 0.1631], ["Ir", "2g", 0, 0, 0.3297]], "relaxed_in": "r²SCAN", "starting_structure": "a calculated one from the Alexandria database"}, "values": {"sites": null}, "ground_state": {"method": "r²SCAN", "program": "dft", "energy_above_hull_meV_per_atom": 22, "magnetic_order": "antiferromagnetic"}, "notes_on_the_results": {"notes": ["The gradients are for atoms at rest. Vzz is the tensor's principal value of largest size, in 10²¹ V/m², and η its asymmetry. C_Q is the size of eQVzz/h, for ¹⁹¹Ir, which has spin 3/2 and Q = +816 mb (Stone, IAEA, INDC(NDS)-0833, 2021). A site's number counts its element's sites in the structure's order. None is given as a value, since a gradient at Ir didn't settle.", "The gradient at Ir didn't settle, since its Vzz of about −0.72 changes by 0.34 on a coarser mesh of k-points.", "Vzz at other sites: Co +4.55, Rh1 +0.21, Rh2 +0.47, Rh3 +0.35, Rh4 −0.49 (with η = 0.85, so of unsure sign). Vzz at Rh3 is unsure, since it changes much with the k-points.", "At another element's site that isn't called unsure, a coarser mesh of k-points may change the gradient by up to a quarter, or by 0.04 × 10²¹ V/m² where it is small."]}, "run_times": {"this_property": ["r²SCAN single point with electric field gradients, 2 runs (24 atoms, spin-polarised, 800 eV cutoff): 1.8 min (324 k-points) and 3.6 min (576 k-points) on 16 vCPUs (AMD EPYC)."]}}